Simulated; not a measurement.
{"formula": "Rb2Pb3O6", "space_group": "C2/m", "property": "Bader charges", "method": {"name": "r²SCAN, with Bader's analysis of the density", "program": "our DFT code", "known_error": "In our tests on over 100 crystals, our DFT code's and VASP's mean charges of an element differed by 0.01 e in the median, and by about 0.3 e at most, in perchlorates, where our DFT code's match a calculation with all the electrons."}, "notes": ["Sites are numbered by element in the order of the structure's list, and are given only where an element's atoms differ by 0.05 e or more.", "A Bader charge is not an oxidation state: in a salt it's usually smaller, and in an alloy it also counts how the atoms share the space.", "Our own script averages the atoms' charges, and gives any maximum of the density on a bond between two like atoms of a non-metal or metalloid to those atoms.", "The values leave out spin–orbit coupling.", "The remaining notes are on the crystal's structure and ground state.", "The gap in r²SCAN is typically 20 to 30% too narrow, by our tests."], "values": {"mean_charges_e": {"Rb": 0.86, "Pb": 1.78, "O": -1.18}, "charges_of_unlike_sites_e": {"Pb1": 1.34, "Pb2": 2.01}, "mean_basin_volumes_Å3": {"Rb": 25.5, "Pb": 17.1, "O": 16.3}}, "structure": {"cell": {"a": 5.974, "b": 10.471, "c": 6.899, "beta": 105.36}, "sites": [["Rb", "4g", 0, 0.1619, 0], ["Pb", "2c", 0, 0, 0.5], ["Pb", "4h", 0, 0.3351, 0.5], ["O", "4i", 0.3152, 0, 0.3227], ["O", "8j", 0.2349, 0.1882, 0.6767]], "relaxed_in": "r²SCAN", "starting_structure": "a calculated one from the Alexandria database"}, "ground_state": {"method": "r²SCAN", "program": "our DFT code", "energy_above_hull_meV_per_atom": 56, "magnetic_order": "none"}, "notes_on_the_results": {"notes": ["The basins leave out 4% of the cell, where the density is under 0.001 electrons per bohr³."]}, "run_times": {"this_property": ["Our DFT code, r²SCAN single point with Bader charges (11 atoms, 200 k-points): 40 s on 4 vCPUs (Intel Xeon)."]}}